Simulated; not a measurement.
{"material": "amorphous Si₃₆H₂₇B₂₁N₁₆ at 2.413 g/cm³", "nominal_atomic_percent": {"B": 21.0, "H": 27.0, "N": 16.0, "Si": 36.0}, "how_its_cells_were_made": "Learned potentials (NEPs) cooled 6 melts of about 123 atoms (starting temperature 2800 to 3200 K) at 6.6 to 98 K/ps, at the stated density. Of several coolings of each, the amorphous one of lowest energy was annealed by the learned potential PET-MAD. The amorphous ones were 6 from NEP89. VASP, in r²SCAN+rVV10 without spin, then relaxed each glass's atoms at 0 K. Springs hindered gas molecules from forming while it was hot. The density is an input. So fast a quench leaves far more dangling bonds than a real film has, and the composition may really crystallise or unmix.", "cell": "Number 6 of 6. One cell's values scatter about the glass's.", "atoms_in_the_cell": {"B": 26, "H": 34, "N": 20, "Si": 45}, "structure": {"method": "A learned potential's quench, last relaxed in r²SCAN+rVV10 by our DFT code.", "cubic_cell_side_angstrom": 10.856, "positions_angstrom": {"B": [[5.72, 6.88, 0.26], [8.16, 5.74, 1.46], [5.76, 6.76, 7.91], [1.56, 6.73, 2.43], [2.16, 7.68, 9.37], [4.46, 5.15, 2.17], [5.63, 6.02, 3.06], [5.13, 9.31, 6.72], [3.34, 8.83, 9.22], [0.09, 10.47, 7.01], [4.46, 5.67, 0.48], [5.14, 4.09, 0.92], [1.12, 3.47, 8.18], [4.88, 6.8, 1.75], [7.72, 4.58, 0.24], [4.72, 5.55, 6.17], [6.7, 3.26, 0.92], [6.68, 6.88, 1.82], [7.79, 4.14, 1.95], [3.22, 0.88, 8.39], [7.23, 5.48, 2.87], [2.54, 10.4, 9.22], [3.12, 9.79, 10.75], [5.94, 4.3, 2.62], [7.29, 6.24, 0.06], [5.94, 5.19, 10.51]], "H": [[1.35, 10.45, 9.15], [9.12, 6.4, 1.2], [9.07, 10.28, 5.88], [1.47, 8.76, 1.9], [3.82, 8.29, 4.36], [7.79, 5.08, 8.51], [6.64, 7.33, 8.47], [8.65, 4.37, 10.38], [7.85, 5.56, 3.86], [5.81, 3.47, 3.47], [5.11, 8.13, 6.69], [5.56, 7.86, 10.48], [9.1, 8.23, 0.57], [7.08, 7.94, 2.16], [10.38, 9.31, 2.29], [0.94, 2.28, 7.94], [8.63, 3.51, 2.52], [2.43, 1.66, 8.03], [7.87, 3.57, 4.51], [3.46, 4.86, 2.73], [7.92, 6.82, 10.1], [8.73, 7.66, 2.82], [5.74, 4.88, 9.37], [4.19, 7.82, 2.05], [7.31, 7.07, 4.67], [5.38, 6.42, 4.16], [1.6, 4.32, 2.25], [10.83, 5.47, 10.55], [4.69, 6.66, 8.43], [0.21, 10.23, 0.47], [2.38, 6.76, 1.58], [1.39, 1.58, 10.4], [3.46, 5.69, 10.7], [4.5, 8.67, 9.05]], "N": [[8.37, 7.99, 6.59], [0.14, 6.72, 2.09], [6.0, 6.13, 6.65], [9.9, 6.78, 8.47], [3.23, 1.73, 5.62], [2.27, 4.04, 7.39], [0.57, 0.37, 5.83], [1.86, 6.55, 3.83], [1.83, 6.42, 8.74], [1.01, 7.97, 10.25], [10.61, 4.14, 8.03], [0.09, 9.02, 7.12], [10.01, 2.86, 5.71], [10.34, 8.28, 4.61], [1.88, 3.94, 4.72], [8.81, 5.36, 6.17], [3.43, 6.31, 6.19], [10.26, 4.89, 3.86], [4.58, 4.13, 6.0], [0.66, 6.14, 6.25]], "Si": [[9.48, 8.34, 7.89], [9.31, 0.52, 1.43], [3.9, 0.77, 10.32], [5.02, 1.49, 8.22], [7.56, 6.58, 6.02], [10.11, 5.57, 7.28], [3.65, 1.83, 2.57], [6.47, 10.41, 7.65], [5.76, 3.17, 6.84], [2.82, 7.43, 5.0], [0.02, 3.28, 0.98], [9.6, 1.85, 10.48], [1.33, 9.25, 0.48], [3.73, 2.8, 0.47], [6.18, 0.41, 9.93], [7.58, 3.68, 8.11], [5.48, 10.12, 4.96], [7.38, 2.41, 10.04], [9.61, 2.82, 7.42], [4.62, 1.35, 4.59], [8.14, 1.05, 4.11], [10.14, 8.0, 2.91], [0.45, 1.25, 2.62], [8.39, 10.06, 8.96], [6.7, 1.3, 5.9], [8.83, 8.95, 5.23], [3.41, 9.99, 7.37], [2.29, 0.22, 5.53], [4.11, 9.66, 1.55], [6.46, 10.22, 1.5], [10.02, 0.78, 8.42], [0.89, 5.35, 4.64], [0.7, 8.04, 5.8], [2.2, 5.73, 7.26], [7.34, 9.78, 3.66], [0.32, 6.56, 9.62], [2.96, 3.4, 5.97], [1.9, 3.19, 3.18], [9.13, 4.15, 4.97], [10.4, 1.41, 4.84], [1.66, 3.07, 10.27], [2.5, 10.73, 3.09], [10.12, 5.21, 2.15], [8.36, 9.51, 0.35], [7.24, 1.59, 2.02]]}}, "density": {"method": "It's an input.", "g_per_cm3": 2.41}, "pressure": {"method": "The static pressure at that density, in r²SCAN+rVV10 by our DFT code.", "known_error": "It was within 1.5 GPa of VASP's in 19 films. It depends on the quench, and isn't a prediction of a deposited film's stress.", "gpa": 5.8}, "thermal_conductivity": {"method": "Calculated by the harmonic theory of Allen and Feldman, in r²SCAN+rVV10 without spin, by our plane-wave PAW DFT code. That relaxed the cell's atoms again at its volume, to 0.003 eV/Å, and found its force constants by perturbation theory, at 500 eV and the k-point (¼, ¼, ¼). They were interpolated to 4×4×4 wavevectors. The long-ranged forces of the Born charges are left out in this cell, and the levels there are smeared by 0.05 eV. A mode's diffusivity sums its couplings to the others by the heat flux, and we gave that sum's delta function a Gaussian's standard deviation of 1.6 meV, which is four spacings of the lower half of the modes. The modes have Bose–Einstein statistics, and the structure is frozen at every temperature. Anharmonicity, the long free paths of sound waves, any electrons' heat and a film's interfaces are left out.", "known_error": "It failed its check, and can read far too low. For 17 films of silicon nitride, silicon and carbon at room temperature, it gave a median 0.7 of the measured value, and 0.4 to 1.0 for eight in ten. It told them apart no better than one constant does. Hydrogenated silicon came out at a third of the measured value, and a bulk diamond-like carbon at under a tenth. Three carbon films read 0.8 to 1.5 at room temperature, and 0.4 to 0.9 at 100 K.", "cautions": ["Some of these results are doubtful; see the notes after them."], "at_300_k_w_per_m_k": 0.665, "along_x_y_and_z_at_300_k_w_per_m_k": [0.72, 0.606, 0.668], "by_temperature_w_per_m_k": {"100 K": 0.346, "150 K": 0.475, "200 K": 0.561, "250 K": 0.621, "300 K": 0.665, "400 K": 0.721, "500 K": 0.754, "600 K": 0.775}, "notes_on_the_results": {"cautions": ["In this cell, halving or doubling the Gaussian changes the value at 100 K by 15%.", "Its response to a field was very uneven, or off by over 10% by the program's estimate, so it was run again without the field."]}}, "run_times": ["r²SCAN+rVV10 relaxation, perturbation theory with a field and Allen–Feldman sums in our DFT code (125 atoms): 704 s on 16 vCPUs (AMD EPYC).", "r²SCAN+rVV10 relaxation, perturbation theory and Allen–Feldman sums in our DFT code (125 atoms): 585 s on 16 vCPUs (AMD EPYC)."]}